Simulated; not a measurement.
{"formula": "NaCu3F7", "space_group": "C2/c", "property": "lattice thermal conductivity", "of": {"temperature_K": 600}, "method": {"name": "the phonons' Boltzmann equation with three-phonon, four-phonon and isotope scattering but none by spins, and wave-like tunnelling between branches, on forces from r²SCAN", "program": "The DFT code, phono3py 4.13 and FourPhonon 1.3, with our own scripts for the force constants", "known_error": "In our tests near 300 K, some in PBEsol, crystals that were too anharmonic for this method or had imaginary modes came out at 0.3 to 4 times the measured value."}, "notes": ["The forces are those of the antiferromagnetic state that was calculated, at 0 K. Heat that the spins carry is left out, and so is their scattering of phonons. That scattering would lower the lattice's part, above all where the spins are disordered. In our test at 300 K, MnF₂, MnO and MnTe, and NiO and Fe₂O₃ with a U, came out at 0.7 to 1.4 times their measured conductivities, but Cr₂O₃ at 3.4 times.", "An element's sites are numbered in the order in which the structure lists them.", "Wavevectors q are in the reciprocal axes of the conventional cell.", "The remaining notes are on the crystal's structure and ground state.", "r²SCAN can choose the wrong magnetic order, or give one to a crystal that really has none."], "caution": "Some of these results are doubtful; see the notes after them.", "structure": {"cell": {"a": 12.066, "b": 7.292, "c": 6.894, "beta": 120.65}, "sites": [["Na", "4a", 0, 0, 0], ["Cu", "4b", 0, 0.5, 0], ["Cu", "4c", 0.25, 0.25, 0], ["Cu", "4d", 0.25, 0.25, 0.5], ["F", "4e", 0, 0.3936, 0.25], ["F", "8f", 0.0947, 0.2948, -0.0027], ["F", "8f", 0.1545, 0.0357, 0.3938], ["F", "8f", 0.1724, 0.2971, 0.6822]], "relaxed_in": "r²SCAN", "starting_structure": "a measured one from the Crystallography Open Database"}, "values": {"conductivity_W_per_m_K": null}, "ground_state": {"method": "r²SCAN", "program": "dft", "energy_above_hull_meV_per_atom": 1, "magnetic_order": "antiferromagnetic"}, "notes_on_the_results": {"notes": ["The conductivity isn't settled, since in displacements as large as thermal motion's at 600 K the cubic forces are 32.0% of the harmonic ones, and we trust force constants of the lattice at rest only up to 30%. The fitted force constants give no imaginary phonon.", "Its phonons' widths are on average 18.3% of their frequencies, counting none as over 100%, where we trust this perturbation theory only up to 8%. Without four-phonon scattering, whose calculated rates are unsure once they are so high, the mean width would be 9.9%. The solution itself came to 1.11 W/(m K), as a mean over directions. That and the figures below may be far off, and count as no values. In our tests, crystals that were too anharmonic mostly came out at 0.4 to 0.9 times their measured conductivities, but CuI at 4 times. The force constants were fitted to the forces in 70 randomly displaced supercells, with Born charges found by perturbation theory with PBEsol+U, on the crystal as relaxed in that, with a U of 7 eV on Cu.", "By direction, the solution came to 1.34 W/(m K) along a, 0.87 along b and 1.55 along c, and its principal values are 0.79, 0.87 and 1.67. The lowest lies 22° from the normal to b and c.", "The heat capacity is 3.35 MJ/(m³ K). In displacements as large as classical thermal motion's, the cubic forces are 32% of the harmonic ones. The strongest bonds set that figure, which says little of a loosely held atom. Over all the modes, most of which carry little heat, the phonons' widths are on average 18.3% of their frequencies, and would be 9.9% without four-phonon scattering. Four-phonon collisions make 36% of the scattering of those that carry the heat.", "Half of the heat is carried by phonons below 57 cm⁻¹, and nine tenths below 385, in a spectrum that reaches 600. Half is carried by free paths of over 1.8 nm, in modes that hold 0.72% of the heat capacity. Half is carried by phonons that are faster than 2.1 km/s, and half by those that live longer than 0.69 ps. These medians follow whichever modes still carry the heat, so more scattering can raise them. Those figures are of the mean over directions. In the worst one, half of the heat is carried by modes that hold 0.55% of the heat capacity, and the carriers' velocities have a median component that way of 1.2 km/s, and their lifetimes a median of 0.73 ps. In the best, those are 0.86%, 1.6 km/s and 0.46 ps.", "By frequency, in steps of 50 cm⁻¹ from zero, the shares of the heat are 47, 19, 9, 4, 3, 2, 4, 3, 3 and 3%, with 4% above 500. By branch, counted from the lowest at each wavevector, the first 6 carry 21, 22, 9, 5, 1 and 2%, and the other 60 together 40%.", "These are the 8 modes with the largest shares of the heat on this mesh of 294 wavevectors, each with its number of equivalent wavevectors, its frequency, speed and lifetime, and their joint share: branch 2 at q = (0, 0, 1/7), ×2, 22 cm⁻¹, 2.7 km/s, 7.3 ps, 3.0%; branch 2 at q = (0, 1/7, 0), ×2, 17 cm⁻¹, 2.5 km/s, 10 ps, 2.7%; branch 1 at q = (0, 0, 1/7), ×2, 17 cm⁻¹, 2.2 km/s, 10.0 ps, 2.7%; branch 2 at q = (0, 1/7, 1/7), ×4, 31 cm⁻¹, 2.9 km/s, 3.5 ps, 2.6%; branch 4 at q = (1/3, 0, −1/7), ×2, 60 cm⁻¹, 5.9 km/s, 1.1 ps, 2.5%; branch 3 at q = (0, 0, 1/7), ×2, 41 cm⁻¹, 5.3 km/s, 1.6 ps, 2.5%; branch 1 at q = (0, 1/7, 0), ×2, 14 cm⁻¹, 2.2 km/s, 12 ps, 2.3%; branch 3 at q = (0, 1/7, 0), ×2, 30 cm⁻¹, 4.5 km/s, 2.6 ps, 2.2%. The modes nearest Γ also stand for the longer waves that the mesh misses, so their shares, and those of the lowest frequencies, depend on the mesh. The four-phonon rates are sampled at random, so the lifetime and share of a mode that is scattered mostly that way can be far off.", "It would be 26% higher without four-phonon scattering, the same with one isotope of each element, and the same by relaxation times, which treat every collision as resisting the flow. Tunnelling between modes gives 67% of it, or 0.75 W/(m K), which is left out of the shares of the heat above. Our own correction for the longest sound waves, which phono3py's mesh samples poorly, gives 5% of the conductivity. In grains of 100 nm, whose walls scatter every phonon, it is 1.09 W/(m K), or 98% as much. That includes 0.75 W/(m K) of tunnelling, which was calculated again with the walls' scattering added to the modes' widths. Of the heat in those grains, tunnelling aside, half is carried below 60 cm⁻¹ and nine tenths below 399, and the lowest three branches carry 50%. With tunnelling, the conductivity within such a grain is 1.32 W/(m K) along a, 0.85 along b and 1.52 along c. Tunnelling isn't calculated again for the mean values without four-phonon scattering and with one isotope of each element, but is held at 0.75 W/(m K).", "By the fitted force constants, the lowest optical mode at Γ is 61 cm⁻¹, with 100% of its kinetic energy on F (61% on F1 and 30% on F2); and the lowest mode of the waves that double the cell, at the zone-boundary point q = (1, 0, 0), is 48 cm⁻¹, with 64% of its kinetic energy on F (37% on F4 and 23% on F3) and 31% on Na. A mode can be low because its atoms are heavy, so these shares needn't show which atom is held most loosely.", "At 600 K its phonons are strongly damped. Heat then also shifts their frequencies, which is left out, and can change the value by a third or more.", "A separate calculation of its harmonic spectrum, by frozen waves, found no imaginary mode at its own wavevectors.", "The remaining notes are on the crystal's structure and ground state.", "Without a U, the gap in r²SCAN of a compound with moments on an open d shell can be several times too narrow."]}, "run_times": {"this_property": ["Drawing of randomly displaced supercells: 3 s on 4 vCPUs (Intel Xeon).", "r²SCAN single point, 74 runs (spin-polarised): from 16 s (66 atoms, 9 k-points) to 2.5 min (110 atoms, 16 k-points) on 16 vCPUs (AMD EPYC), summing to 61 min.", "PBEsol+U single point, 3 runs (22 atoms, spin-polarised): from 10 s (48 k-points) to 27 s (150 k-points) on 16 vCPUs (AMD EPYC), summing to 48 s.", "PBEsol+U single point, 2 runs (22 atoms, 24 k-points, spin-polarised, light settings): 14 to 17 s each on 4 vCPUs (AMD EPYC).", "PBEsol+U search for the lowest filling of the orbitals, 2 runs (22 atoms, 12 k-points, spin-polarised, light settings): 16 to 24 s each on 4 vCPUs (AMD EPYC).", "PBEsol+U relaxation (22 atoms, 48 k-points, spin-polarised, 5 steps): 12 s on 16 vCPUs (AMD EPYC).", "PBEsol+U single point with band energies, 2 runs (22 atoms, 150 k-points, spin-polarised): 17 s (bands at 45 k-points) and 41 s (bands at 132 k-points) on 16 vCPUs (AMD EPYC).", "PBEsol+U DFPT permittivity and Born charges with their ground state (22 atoms, 48 k-points, further k-points of its own for the field's response, spin-polarised): 80 s on 16 vCPUs (AMD EPYC).", "phono3py and FourPhonon, phonon Boltzmann transport with three-phonon scattering and randomly sampled four-phonon processes, after a fit of force constants to given forces (22 atoms, 294 three-phonon q-points): 6.4 min on 16 vCPUs (AMD EPYC).", "Together these used 19 vCPU-hours."]}}